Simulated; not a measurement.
{"formula": "Ag14ZnSi", "space_group": "Amm2", "property": "relaxed structure and formation energy", "method": {"name": "r²SCAN", "program": "dft", "known_error": "On alloys and other crystals with few anions or none in our tests, it missed measured formation enthalpies by 0.05 eV per atom and volumes by 1.5% on average. Its competing phases and elements may have used any of our builds. Put on one zero, their energies agreed within 0.13 meV per atom in nine of ten, but about one magnetic run in fifty ended in another state."}, "notes": ["A learned potential took the relaxation's first steps, and DFT finished it. No distortion of lower symmetry was looked for, except any that an order of spins or orbitals brings, so the crystal may be unstable against one.", "The hull is built from a list of measured and predicted phases of these elements, in the same method. Most of those were relaxed by a learned potential and then loosely by DFT, which in a few left the potential's cell as it was.", "In our tests the cohesive energies of 22 transition metals missed by 0.4 eV per atom on average, and a compound carries its elements' errors in proportion.", "The states at the Fermi level are averaged over about 0.1 eV.", "A label such as Ag1 counts that element's sites, in the structure's order.", "The formation energy is relative to fcc Ag, hcp Zn and diamond Si.", "Our list of phases has no other structure of this formula, so none was compared."], "values": {"formation_energy_eV_per_atom": 0.055, "energy_above_hull_meV_per_atom": 62, "cohesive_energy_eV_per_atom": 2.84, "band_gap_eV": 0.0, "states_at_fermi_level_per_eV_per_atom": 0.3, "unenhanced_sommerfeld_coefficient_mJ_per_K2_per_mol_of_atoms": 0.71, "density_g_per_cm3": 9.83, "volume_Å3_per_atom": 16.94, "magnetic_order": "none", "dimensions_of_bonding": 3, "is_polar": true, "nearest_neighbours_Å": {"Ag–Si": 2.8, "Ag–Zn": 2.8, "Ag–Ag": 2.85}, "neighbours": {"Ag1, Ag2 and Ag5": "12 Ag at 2.86 to 2.94 Å [anticuboctahedron]", "Ag3": "11 Ag at 2.86 to 2.90 Å and 1 Si at 2.89 Å [cuboctahedron]", "Ag4": "11 Ag at 2.86 to 2.91 Å and 1 Zn at 2.88 Å [cuboctahedron]", "Ag6": "2 Zn at 2.84 and 2.93 Å, 8 Ag at 2.85 to 2.90 Å and 2 Si at 2.86 and 2.91 Å [anticuboctahedron]", "Ag7": "1 Si at 2.80 Å, 1 Zn at 2.80 Å and 10 Ag at 2.85 to 2.94 Å [cuboctahedron]", "Zn": "10 Ag at 2.80 to 2.93 Å and 2 Si at 2.90 Å [anticuboctahedron]", "Si": "10 Ag at 2.80 to 2.91 Å and 2 Zn at 2.90 Å [anticuboctahedron]"}, "lowest_mixture_of_other_formulas": [{"formula": "Ag", "share_of_atoms": 0.75}, {"formula": "Ag2Zn", "space_group": "P-62m", "share_of_atoms": 0.188, "formation_energy_eV_per_atom": -0.038, "structure_is_from": "Alexandria"}, {"formula": "Si", "share_of_atoms": 0.062}], "energy_above_that_mixture_meV_per_atom": 62}, "structure": {"cell": {"a": 9.372, "b": 5.799, "c": 9.975}, "sites": [["Ag", "2a", 0, 0, 0.0003], ["Ag", "2a", 0, 0, 0.5], ["Ag", "4c", 0.2502, 0, 0.1697], ["Ag", "4c", 0.2493, 0, 0.6702], ["Ag", "4d", 0, 0.2503, 0.7523], ["Ag", "4e", 0.5, 0.25, 0.0923], ["Ag", "8f", 0.2587, 0.2497, 0.9177], ["Zn", "2b", 0.5, 0, 0.8371], ["Si", "2b", 0.5, 0, 0.3393]], "relaxed_in": "r²SCAN", "before_relaxation": {"source": "a guess, made by putting other elements into a known structure and scaling its cell", "space_group": "Amm2", "cell": {"a": 9.417, "b": 6.01, "c": 9.738}, "sites": [["Ag", "2a", 0, 0, 0], ["Ag", "2a", 0, 0, 0.4971], ["Ag", "4c", 0.2447, 0, 0.1744], ["Ag", "4c", 0.2508, 0, 0.6727], ["Ag", "4d", 0, 0.2469, 0.749], ["Ag", "4e", 0.5, 0.2467, 0.101], ["Ag", "8f", 0.2497, 0.243, 0.9234], ["Zn", "2b", 0.5, 0, 0.8492], ["Si", "2b", 0.5, 0, 0.3535]]}}, "notes_on_the_results": {"notes": ["No lower state came from starting with parallel spins."]}, "run_times": {"relaxation_and_ground_state": ["The learned potential PET-MAD, first guess at the structure, which DFT may not use (16 atoms): 11 s on 4 vCPUs (Intel Xeon).", "r²SCAN single point, 2 runs (16 atoms): 44 s (32 k-points, spin-polarised) and 51 s (120 k-points, light settings) on 4 vCPUs (Intel Xeon).", "r²SCAN single point, 3 runs (16 atoms): from 21 s (120 k-points, spin-polarised, light settings) to 56 s (864 k-points) on 16 vCPUs (Intel Xeon), summing to 1.7 min.", "r²SCAN relaxation, 2 runs (16 atoms): 39 s (144 k-points, 6 steps) and 87 s (864 k-points, 5 steps) on 16 vCPUs (Intel Xeon).", "r²SCAN single point with band energies (16 atoms, 180 k-points, bands at 154 k-points): 44 s on 16 vCPUs (Intel Xeon).", "Together these used 79 vCPU-minutes."]}}